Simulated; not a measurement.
{"material": "amorphous SiO₂/largely crystalline HfO₂ with an oxide layer of 50% La and 50% U", "family": "dipole layers between amorphous silica and largely crystalline hafnia", "design": {"dopant": "U", "codopant": "La", "share": 50}, "added_cations_1e14_per_cm2": {"La": 3.63, "U": 3.63}, "method": "Learned potentials made this structure. NEP89 quenched the two films, and PET-MAD relaxed them, and then, with every mass set to 25 u, melted the middle of the stack at 5000 K, held it at 3200 K for 4.5 ps, cooled it to 1400 K in 9 ps and then to 100 K, and relaxed it. r²SCAN at 500 eV (PAW, Γ point, dipole correction) then relaxed it for up to 12 steps, towards 0.12 eV/Å. Atoms tagged 0 stayed where the potentials put them, and those tagged 2 moved as one body. The undoped stacks' and crystalline oxides' values were calculated beforehand in the DFT code, with the same PAW files. A threshold shift is the vacuum step of a blank, which is the same stack with a layer of HfO₂, less this stack's.", "check_against_measurements": "This method missed its check: for six elements, differences between mean shifts were 0.32 V off, where 0.25 was allowed and predicting no change gives 0.44. That supports a large change's direction, and not its size. The other quantities are unchecked. No measured shift was compared for U.", "limits": "There is no silicon channel, gate metal or fixed charge, and the layer was put at the interface by hand. The potentials have no explicit long-range electrostatics. PET-MAD's energies favour large dipoles more than r²SCAN's do, so it probably exaggerates differences between layers. The slab's free faces can set its gap. The melt's height is fixed by an assumed volume for each oxide, which the added thickness mostly repeats.", "note": "This is one small glass. Its step scatters from glass to glass by 0.6 to 1.2 V, depending on the layer, so only the mean of many is a prediction. A state's shares are as the DFT code divides it among the atoms, and another division would give other shares.", "zero_of_the_shifts": "The blank only adds HfO₂ to HfO₂, which should shift nothing, yet its vacuum step lies 0.26 ± 0.05 V from that of the stack with no layer, for an unknown cause. So the zero of these shifts is unsure by about that much, and those from the blank were mostly more negative than the measured ones.", "threshold_shift_of_all_cells_V": {"mean": -0.339, "standard_error": 0.064, "cells": 125, "mean_from_the_stack_with_no_layer": -0.081}, "r2SCAN": {"vacuum_step_hafnia_less_silica_eV": -1.251, "slab_gap_eV": 1.85, "highest_filled_state_shares": {"O": 0.95, "Si": 0.0, "Hf": 0.05, "La": 0.0, "U": 0.0}, "lowest_empty_state_shares": {"O": 0.11, "Si": 0.0, "Hf": 0.0, "La": 0.0, "U": 0.89}, "threshold_shift_V": -0.115, "largest_force_left_eV_per_angstrom": 0.095, "dopants": {"La": {"effective_coordination_number": 6.6, "oxygen_bond_angstrom": 2.531, "share_of_its_oxygens_on_Si": 0.38, "share_of_its_oxygens_on_Hf": 0.5}, "U": {"effective_coordination_number": 3.38, "oxygen_bond_angstrom": 1.932, "share_of_its_oxygens_on_Si": 0.19, "share_of_its_oxygens_on_Hf": 0.44}}, "Si_O_Si_bridges": 42, "oxygens_on_one_Si": 12, "O_O_bonds": 0}, "structure_from_the_learned_potentials": {"cell_angstrom": [10.5, 10.5, 30.0], "elements": "O O O O O Si Si O Si Si Si Si O O O O O O Si O O O Si O Si Si O Si Si O O O O O O Si O O O O Si O O O O Si Si Si O O O Si Si Si O O O O O O O Si O O O Si O O Si Si O O Hf O O O Hf Hf O O O O Hf O O Hf O O Hf O Hf O O O Hf O O O O O Hf Hf O O O O O O O Hf O O O O O O O Hf Hf Hf Hf O O O O O Hf O O Hf Hf O O Hf Hf O O Hf Hf O Hf Hf O O La La O La U O O O O O O O La O O U O O U O O O O O O U", "tags": "00011101110100101100001110110011101000110001010010101100001001111000111112211211212111211122221112222112222221121112112221112222221211211211122111111111111111111111111111", "positions_angstrom": [[0.65, 7.372, 8.619], [7.923, 1.244, 8.848], [8.606, 9.774, 5.835], [2.04, 3.062, 12.894], [3.124, 9.937, 10.559], [7.691, 6.809, 10.034], [7.054, 9.508, 6.278], [6.329, 7.252, 10.847], [8.234, 2.808, 9.257], [5.303, 6.321, 11.704], [3.577, 5.791, 7.21], [9.786, 6.948, 13.916], [9.646, 9.429, 8.142], [1.666, 3.479, 5.283], [8.915, 7.86, 10.137], [0.365, 2.667, 7.381], [7.918, 3.46, 12.721], [1.586, 6.026, 11.114], [6.63, 6.561, 7.013], [2.725, 1.775, 6.904], [2.504, 6.864, 6.611], [7.392, 6.573, 8.458], [2.53, 2.485, 11.501], [1.384, 1.274, 11.274], [3.675, 6.522, 14.253], [6.426, 0.661, 8.585], [5.565, 0.369, 9.883], [7.308, 4.244, 11.438], [10.016, 9.482, 6.574], [9.395, 3.806, 5.51], [9.447, 2.886, 10.309], [8.19, 5.472, 10.807], [6.729, 6.985, 17.664], [0.58, 0.2, 6.391], [4.374, 5.437, 15.245], [1.262, 1.297, 7.394], [8.175, 3.65, 7.823], [7.003, 2.709, 5.584], [6.912, 3.327, 10.16], [4.127, 5.79, 10.77], [0.353, 3.848, 6.234], [1.536, 0.612, 8.823], [5.041, 6.431, 7.302], [3.96, 1.792, 11.33], [3.737, 4.37, 6.464], [1.208, 6.155, 12.684], [5.783, 1.675, 5.893], [3.136, 2.977, 5.899], [6.057, 4.978, 12.211], [4.432, 2.27, 5.166], [10.449, 8.204, 17.33], [7.929, 3.869, 6.237], [2.732, 5.237, 10.218], [1.63, 10.488, 10.279], [6.676, 9.743, 7.85], [6.801, 7.912, 6.108], [5.627, 1.62, 7.528], [6.175, 0.134, 5.451], [10.212, 5.508, 13.034], [0.434, 5.36, 6.851], [0.163, 8.031, 6.158], [10.174, 8.474, 9.339], [0.527, 9.327, 10.435], [4.645, 7.014, 13.008], [2.453, 5.618, 13.603], [0.928, 6.899, 7.064], [2.892, 5.455, 8.641], [7.207, 5.324, 6.126], [4.455, 0.28, 11.02], [9.949, 1.948, 15.95], [2.434, 3.658, 10.388], [0.487, 2.749, 14.996], [8.709, 7.193, 17.064], [1.547, 0.193, 22.821], [10.292, 8.298, 24.831], [8.506, 8.543, 19.303], [4.998, 0.961, 17.019], [3.295, 1.61, 23.305], [8.08, 3.675, 20.002], [10.475, 9.362, 20.768], [6.796, 0.24, 24.776], [9.935, 2.544, 17.441], [10.293, 6.858, 23.308], [8.477, 1.979, 15.205], [4.825, 1.527, 18.989], [8.894, 5.39, 20.566], [5.043, 7.973, 23.018], [9.3, 6.192, 18.739], [1.598, 0.165, 20.686], [3.109, 6.783, 21.275], [5.044, 9.446, 24.406], [8.555, 5.444, 22.822], [3.294, 0.241, 24.777], [8.541, 7.97, 23.02], [5.047, 0.168, 20.692], [1.306, 1.641, 19.246], [5.091, 10.079, 12.299], [6.79, 8.299, 24.834], [5.044, 2.724, 23.014], [6.795, 5.489, 24.777], [5.044, 4.196, 24.405], [9.709, 2.445, 19.432], [3.59, 7.16, 17.425], [10.297, 5.49, 24.781], [3.294, 5.491, 24.779], [3.295, 8.3, 24.832], [8.555, 0.193, 22.822], [1.546, 5.443, 22.822], [10.296, 0.238, 24.779], [0.091, 7.917, 19.335], [8.086, 9.077, 16.274], [8.544, 2.722, 23.019], [5.037, 9.161, 19.153], [10.412, 6.67, 21.162], [6.482, 1.614, 21.228], [1.543, 7.971, 23.021], [7.106, 6.395, 20.962], [1.75, 5.321, 20.732], [3.292, 6.861, 23.306], [6.792, 6.86, 23.308], [1.544, 9.446, 24.407], [3.14, 0.258, 14.353], [5.697, 4.274, 18.329], [9.462, 6.425, 15.404], [5.049, 0.197, 22.821], [10.296, 3.049, 24.829], [8.544, 9.445, 24.407], [6.792, 3.05, 24.83], [1.547, 2.721, 23.017], [1.546, 4.195, 24.406], [8.597, 10.222, 20.722], [3.296, 3.049, 24.831], [3.253, 4.077, 20.217], [3.0, 2.57, 18.843], [6.793, 1.612, 23.306], [10.206, 1.344, 21.19], [6.732, 9.401, 20.986], [8.548, 4.195, 24.406], [3.351, 7.949, 19.631], [4.313, 9.695, 16.445], [6.585, 7.839, 19.57], [10.296, 1.608, 23.305], [5.045, 5.446, 22.82], [4.907, 6.516, 19.522], [1.826, 9.533, 16.484], [2.797, 3.16, 15.19], [3.181, 7.928, 14.84], [10.055, 2.604, 12.585], [4.703, 5.653, 17.564], [8.788, 8.165, 13.628], [5.072, 2.78, 16.175], [10.289, 0.318, 15.778], [0.125, 4.142, 20.342], [0.768, 7.567, 13.41], [7.339, 4.457, 15.643], [3.004, 1.387, 17.025], [5.721, 3.899, 20.736], [3.295, 9.466, 20.984], [3.302, 1.466, 21.113], [4.671, 9.656, 14.32], [1.695, 6.636, 19.214], [8.703, 0.409, 13.099], [8.279, 10.05, 14.678], [6.232, 0.624, 15.315], [3.01, 4.105, 17.498], [8.466, 0.91, 19.224], [5.239, 2.539, 13.572], [1.797, 9.277, 18.934], [6.284, 8.743, 14.332], [6.54, 3.194, 14.645]]}, "structure_after_r2SCAN": {"cell_angstrom": [10.5, 10.5, 30.0], "elements": "O O O O O Si Si O Si Si Si Si O O O O O O Si O O O Si O Si Si O Si Si O O O O O O Si O O O O Si O O O O Si Si Si O O O Si Si Si O O O O O O O Si O O O Si O O Si Si O O Hf O O O Hf Hf O O O O Hf O O Hf O O Hf O Hf O O O Hf O O O O O Hf Hf O O O O O O O Hf O O O O O O O Hf Hf Hf Hf O O O O O Hf O O Hf Hf O O Hf Hf O O Hf Hf O Hf Hf O O La La O La U O O O O O O O La O O U O O U O O O O O O U", "tags": "00011101110100101100001110110011101000110001010010101100001001111000111112211211212111211122221112222112222221121112112221112222221211211211122111111111111111111111111111", "positions_angstrom": [[0.65, 7.372, 8.619], [7.923, 1.244, 8.848], [8.606, 9.774, 5.835], [2.171, 3.079, 12.828], [3.177, 9.874, 10.489], [7.74, 6.835, 10.009], [7.054, 9.508, 6.278], [6.38, 7.242, 10.83], [8.266, 2.802, 9.247], [5.407, 6.253, 11.664], [3.577, 5.791, 7.21], [10.022, 6.944, 13.847], [9.646, 9.429, 8.142], [1.666, 3.479, 5.283], [8.922, 7.916, 10.135], [0.365, 2.667, 7.381], [8.144, 3.55, 12.695], [1.833, 5.864, 11.138], [6.63, 6.561, 7.013], [2.725, 1.775, 6.904], [2.504, 6.864, 6.611], [7.392, 6.573, 8.458], [2.665, 2.394, 11.489], [1.484, 1.215, 11.284], [3.83, 6.421, 14.236], [6.426, 0.661, 8.585], [5.591, 0.364, 9.888], [7.483, 4.283, 11.413], [10.016, 9.482, 6.574], [9.395, 3.806, 5.51], [9.497, 2.877, 10.278], [8.313, 5.508, 10.742], [7.094, 6.898, 17.627], [0.58, 0.2, 6.391], [4.663, 5.305, 15.087], [1.262, 1.297, 7.394], [8.175, 3.65, 7.823], [7.003, 2.709, 5.584], [6.982, 3.354, 10.188], [4.369, 5.524, 10.691], [0.353, 3.848, 6.234], [1.536, 0.612, 8.823], [5.041, 6.431, 7.302], [4.058, 1.628, 11.496], [3.737, 4.37, 6.464], [1.398, 6.055, 12.673], [5.783, 1.675, 5.893], [3.136, 2.977, 5.899], [6.282, 5.028, 12.283], [4.432, 2.27, 5.166], [10.769, 8.196, 17.27], [7.929, 3.869, 6.237], [2.915, 5.078, 10.187], [1.685, 10.448, 10.256], [6.676, 9.743, 7.85], [6.801, 7.912, 6.108], [5.627, 1.62, 7.528], [6.175, 0.134, 5.451], [10.372, 5.484, 12.981], [0.434, 5.36, 6.851], [0.163, 8.031, 6.158], [10.192, 8.486, 9.334], [0.57, 9.307, 10.43], [4.628, 6.949, 12.892], [2.554, 5.517, 13.71], [0.928, 6.899, 7.064], [2.892, 5.455, 8.641], [7.207, 5.324, 6.126], [4.517, 0.145, 11.035], [10.082, 1.974, 15.876], [2.648, 3.485, 10.29], [0.671, 2.726, 14.935], [9.042, 7.148, 17.027], [1.95, 0.085, 22.74], [10.694, 8.19, 24.75], [8.883, 8.436, 19.236], [5.239, 0.923, 16.897], [3.697, 1.501, 23.223], [8.47, 3.582, 19.962], [10.87, 9.248, 20.698], [7.199, 0.132, 24.694], [10.188, 2.518, 17.382], [10.695, 6.75, 23.226], [8.595, 2.101, 15.168], [5.148, 1.391, 18.87], [9.302, 5.292, 20.486], [5.446, 7.864, 22.936], [9.69, 6.106, 18.655], [1.98, 0.06, 20.606], [3.51, 6.689, 21.184], [5.447, 9.338, 24.325], [8.958, 5.336, 22.74], [3.697, 0.132, 24.696], [8.944, 7.862, 22.938], [5.441, 0.065, 20.606], [1.667, 1.532, 19.149], [5.182, 9.829, 12.229], [7.193, 8.19, 24.753], [5.446, 2.616, 22.933], [7.198, 5.381, 24.695], [5.447, 4.087, 24.323], [10.068, 2.353, 19.372], [4.047, 6.994, 17.342], [10.7, 5.381, 24.7], [3.697, 5.383, 24.698], [3.698, 8.192, 24.75], [8.958, 0.084, 22.74], [1.949, 5.335, 22.741], [10.699, 0.13, 24.698], [0.488, 7.821, 19.259], [8.331, 9.022, 16.229], [8.947, 2.613, 22.938], [5.436, 9.036, 19.092], [10.817, 6.571, 21.077], [6.863, 1.515, 21.136], [1.946, 7.863, 22.939], [7.5, 6.277, 20.896], [2.136, 5.243, 20.656], [3.695, 6.752, 23.225], [7.194, 6.752, 23.226], [1.947, 9.337, 24.325], [3.358, 0.14, 14.303], [6.097, 4.12, 18.286], [9.783, 6.431, 15.35], [5.452, 0.089, 22.74], [10.699, 2.94, 24.747], [8.947, 9.336, 24.325], [7.195, 2.942, 24.749], [1.95, 2.613, 22.936], [1.949, 4.086, 24.325], [8.993, 10.106, 20.652], [3.699, 2.941, 24.75], [3.634, 3.985, 20.178], [3.361, 2.488, 18.83], [7.196, 1.503, 23.224], [10.604, 1.239, 21.113], [7.12, 9.299, 20.927], [8.95, 4.087, 24.324], [3.747, 7.848, 19.541], [4.496, 9.637, 16.444], [6.967, 7.733, 19.532], [10.698, 1.5, 23.223], [5.448, 5.337, 22.739], [5.3, 6.372, 19.448], [2.031, 9.591, 16.447], [2.982, 3.15, 15.145], [3.382, 7.81, 14.891], [10.194, 2.562, 12.569], [5.147, 5.504, 17.485], [9.027, 8.174, 13.592], [5.393, 2.764, 16.075], [10.372, 0.335, 15.667], [0.525, 4.052, 20.247], [1.0, 7.523, 13.297], [7.45, 4.713, 15.653], [3.278, 1.419, 16.911], [6.112, 3.848, 20.698], [3.683, 9.368, 20.892], [3.68, 1.373, 21.006], [4.867, 9.495, 14.296], [2.088, 6.544, 19.117], [8.756, 0.401, 13.077], [8.425, 10.01, 14.646], [6.418, 0.428, 15.209], [3.424, 4.07, 17.49], [8.873, 0.787, 19.153], [5.558, 2.594, 13.5], [2.181, 9.184, 18.852], [6.44, 8.511, 14.32], [6.718, 3.468, 14.56]]}, "run_times": ["melt and quench of 2 cells with the learned potential PET-MAD, 64 runs (170 atoms): 2,102 to 7,234 s each on 4 vCPUs (AMD EPYC, Intel Xeon).", "r²SCAN relaxation, 128 runs (170 atoms): 391 to 4,549 s each on 16 vCPUs (AMD EPYC, Intel Xeon).", "HSE06 single point, 4 runs (170 atoms): 601 to 2,364 s each on 16 vCPUs (AMD EPYC, Intel Xeon)."]}